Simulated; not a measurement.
{"material": "Pt₂Ga₃ on α-Ga₂O₃(0001)", "family": "contacts to zinc oxide and gallium oxide", "design": {"semiconductor": "alpha-Ga2O3", "face": "(0001)", "contact": "Pt2Ga3"}, "name": "Pt₂Ga₃ on α-Ga₂O₃(0001)", "semiconductor": "alpha-Ga2O3", "semiconductor_face": "(0001)", "contact": "Pt2Ga3", "contact_structure": "relaxed from COD 7221119", "contact_space_group": "P-3m1", "spin": "none, so any magnetic order is left out", "terminating_element": null, "segregated_element": null, "method": "Periodic cells of alternating semiconductor and contact, each with two interfaces and its own orientation of the contact, which takes the strain. The learned potential PET-MAD chose each cell's endings and arrangement. Our DFT code then relaxed all but the semiconductor's middle in r²SCAN (PAW, 480 eV). A barrier joins r²SCAN's Fermi level to the bulk's HSE06 band edges through the electrostatic potential in that middle, with spin–orbit coupling in the valence edge. It and the interface energy are means of the cell's two interfaces. The interface energy is against the bulk semiconductor and the strained contact, whose strain energy is the learned potential's, at the chemical potentials given, which are in the middle of any range that is left free, and against the pure element for any added atoms. That with no reservoir has each cell at the potentials that favour it least, of those that the two crystals allow. A relaxation has settled once its forces are under 0.12 eV/Å and the next step promises under 0.03 eV, or once they are under 0.35 eV/Å and two steps have gained under 0.03 eV.", "check_against_measurements": {"summary": "This method failed its comparison with measurements on such contacts. Against published electron barriers of 28 contacts on ZnO and β-Ga₂O₃, it was 0.57 eV off (root mean square), and 0.28 eV too low on average. The difference between two contacts was 0.75 eV off, which is worse than the 0.25 eV of predicting none, as it makes barriers vary with the metal far more than measured ones do. Compounds and interface energies are unchecked. That comparison came before the search was made to favour stoichiometric faces, and a rerun of most of its cases was still worse than predicting none. The calculated gaps of ZnO and β-Ga₂O₃ are only 2.50 and 4.19 eV, against a measured 3.35 (as quoted in Allen's thesis, University of Canterbury, 2008) and 4.88 (as quoted by Mock et al., Physical Review B 96, 245205, 2017), so hole barriers are probably too low. So these values are this method's, and aren't known to be a real contact's.", "properties": {}}, "notes": ["every interface is clean and at 0 K; the search lets the outer 3 to 4 Å of each crystal mix, which for a reactive metal can take up most or all of the contact, as that may be only 11 Å thick", "the search is short and can miss the lowest arrangement, and the barriers have no image lowering or band bending", "the k-mesh is shifted to leave out the zone's centre, so states at a band's very edge aren't sampled; a negative barrier means that the Fermi level lies in the band, and its size is rough", "VASP supplied the band edges' small steps from the k-mesh to the true extrema, and the spin–orbit shift", "in choosing the cells, any more or less O than a stoichiometric face has was priced at whichever end of the semiconductor's range of chemical potentials favours it least"], "electron_barrier_eV": 1.07, "hole_barrier_eV": 3.55, "hse06_band_gap_eV": 4.62, "interface_energy_J_per_m2": 1.14, "interface_energy_with_no_reservoir_J_per_m2": 1.27, "values_are": "means over the cells", "cells_without_a_result": 0, "barrier_standard_error_eV": 0.29, "barrier_standard_error_is": "from the difference between a cell's two interfaces", "chemical_potentials_against_the_elements_eV": {"Ga": -0.54, "O": -3.09, "Pt": -0.8}, "cells": [{"contact_face": "(0001)", "contact_strains_percent": [1.6, 1.6], "area_angstrom2": 64.5, "formula": "Ga91O90Pt20", "electron_barrier_eV": 1.17, "hole_barrier_eV": 3.45, "interface_energy_J_per_m2": 1.28, "rough_electron_barriers_at_the_semiconductors_upper_and_lower_faces_from_the_field_in_its_middle_eV": [0.74, 1.6], "k_mesh": [4, 4, 1], "largest_force_eV_per_angstrom": 0.088, "relaxation_settled": true, "thickest_mixed_layer_angstrom": 0.0, "contact_atoms": 51, "contact_atoms_over_3.6_angstrom_from_the_semiconductors": 32, "structure_from_the_learned_potential": {"lattice_angstrom": [[0.0, 8.633, 0.0], [-7.476, -4.317, 0.0], [1.519, -0.033, 36.735]], "species": ["Ga", "Ga", "Ga", "Ga", "Pt", "Pt", "Pt", "Pt", "Ga", "Ga", "Ga", "Ga", "Ga", "Ga", "Ga", "O", "O", "O", "O", "O", "O", "O", "O", "O", "Ga", "Ga", "Ga", "Ga", "Ga", "Ga", "O", "O", "O", "O", "O", "O", "O", "O", "O", "Ga", "Ga", "Ga", "Ga", "Ga", "Ga", "O", "O", "O", "O", "O", "O", "O", "O", "O", "Ga", "Ga", "Ga", "Ga", "Ga", "Ga", "O", "O", "O", "O", "O", "O", "O", "O", "O", "Ga", "Ga", "Ga", "Ga", "Ga", "Ga", "O", "O", "O", "O", "O", "O", "O", "O", "O", "Ga", "Ga", "Ga", "Ga", "Ga", "Ga", "O", "O", "O", "O", "O", "O", "O", "O", "O", "Ga", "Ga", "Ga", "Ga", "Ga", "Ga", "O", "O", "O", "O", "O", "O", "O", "O", "O", "Ga", "Ga", "Ga", "Ga", "Ga", "Ga", "O", "O", "O", "O", "O", "O", "O", "O", "O", "Ga", "Ga", "Ga", "Ga", "Ga", "Ga", "O", "O", "O", "O", "O", "O", "O", "O", "O", "Ga", "Ga", "Ga", "Ga", "Ga", "Ga", "O", "O", "O", "O", "O", "O", "O", "O", "O", "Ga", "Ga", "Ga", "Ga", "Ga", "Ga", "Pt", "Pt", "Pt", "Pt", "Ga", "Ga", "Ga", "Ga", "Pt", "Pt", "Pt", "Pt", "Ga", "Ga", "Ga", "Ga", "Ga", "Ga", "Ga", "Ga", "Pt", "Pt", "Pt", "Pt", "Ga", "Ga", "Ga", "Ga", "Pt", "Pt", "Pt", "Pt", "Ga", "Ga", "Ga", "Ga"], "cartesian_positions_angstrom": [[-1.376, 3.761, -15.261], [-1.27, -0.57, -15.254], [-5.313, 1.776, -15.129], [-5.306, -2.84, -14.992], [-0.295, 5.895, -14.402], [-4.256, -0.471, -14.273], [-0.299, 1.522, -14.292], [-3.678, 3.831, -14.177], [-2.741, 1.481, -13.928], [-2.747, 6.228, -13.736], [-6.805, -0.605, -13.427], [-5.096, 2.97, -12.412], [-0.226, 0.288, -12.092], [-4.752, -0.112, -11.871], [-2.594, 4.222, -11.843], [-6.801, 2.916, -11.713], [-6.663, -0.053, -11.482], [-1.729, 5.784, -11.354], [-1.867, -0.039, -11.295], [-4.27, 1.589, -11.275], [-1.614, 2.825, -11.193], [-4.049, -1.616, -11.162], [-6.71, -2.793, -11.122], [-4.348, 4.11, -11.004], [-7.482, 1.468, -10.534], [-2.509, 1.419, -10.303], [-5.062, -2.886, -10.25], [-2.497, 7.158, -10.02], [-0.045, 2.851, -9.961], [-4.918, 2.916, -9.518], [-0.751, 7.073, -9.124], [-5.964, 1.443, -9.108], [-0.723, 4.448, -9.075], [-3.283, 0.105, -9.029], [-5.808, -1.549, -8.97], [-0.997, 1.446, -8.949], [-3.463, 5.74, -8.963], [-3.205, 2.75, -8.895], [-5.784, 4.432, -8.879], [-0.069, -0.011, -8.148], [-4.981, -0.039, -8.155], [-2.434, 4.364, -8.134], [-7.469, 1.434, -7.624], [-2.479, 1.45, -7.506], [-4.99, 5.749, -7.482], [-6.728, 2.985, -6.778], [-6.488, 0.016, -6.771], [-1.709, 5.635, -6.768], [-4.24, 1.317, -6.764], [-1.522, -0.017, -6.746], [-1.718, 3.03, -6.724], [-4.226, -1.31, -6.727], [-4.003, 4.306, -6.714], [-6.733, -3.008, -6.703], [0.015, 2.897, -5.903], [-2.485, -1.456, -5.898], [-5.005, 2.873, -5.891], [-4.978, 0.004, -5.306], [-7.48, -4.304, -5.298], [-2.495, 4.299, -5.294], [-3.242, -0.127, -4.501], [-0.765, 1.574, -4.489], [-3.476, 2.865, -4.491], [-5.744, 4.185, -4.493], [-3.245, 5.88, -4.5], [-5.958, -1.434, -4.497], [-0.751, 4.194, -4.497], [-5.744, 1.568, -4.501], [-0.975, 7.194, -4.501], [-2.492, 1.439, -3.657], [-4.984, -2.878, -3.657], [0.0, 5.755, -3.657], [0.0, 2.878, -3.064], [-2.492, -1.439, -3.064], [-4.984, 2.878, -3.064], [-6.72, 0.128, -2.24], [-1.736, 2.75, -2.24], [-6.498, -2.878, -2.24], [-1.736, 0.128, -2.24], [-4.228, -1.567, -2.24], [-1.513, 5.755, -2.24], [-4.228, 4.445, -2.24], [-6.72, 2.75, -2.24], [-4.005, 1.439, -2.24], [-4.984, 0.0, -1.417], [-7.476, -4.316, -1.417], [-2.492, 4.316, -1.417], [-2.492, 1.439, -0.823], [-4.984, 5.755, -0.823], [-7.476, 1.439, -0.823], [-0.757, 1.311, 0.0], [-5.741, -1.311, 0.0], [-0.979, 4.316, 0.0], [-3.249, 5.627, 0.0], [-0.757, 7.322, 0.0], [-3.471, 0.0, 0.0], [-5.741, 1.311, 0.0], [-3.249, 3.006, 0.0], [-5.963, 4.316, 0.0], [0.0, 2.878, 0.823], [-2.492, -1.439, 0.823], [-4.984, 2.878, 0.823], [-4.984, 0.0, 1.417], [-7.476, -4.316, 1.417], [-2.492, 4.316, 1.417], [-4.228, 1.567, 2.24], [-6.72, -0.128, 2.24], [-4.005, -1.439, 2.24], [-6.72, -2.75, 2.24], [-1.736, -0.128, 2.24], [-6.498, 2.878, 2.24], [-1.736, 5.884, 2.24], [-4.228, 4.188, 2.24], [-1.513, 2.878, 2.24], [-2.492, 1.439, 3.064], [-4.984, -2.878, 3.064], [0.0, 5.755, 3.064], [0.0, 2.878, 3.657], [-2.492, -1.439, 3.657], [-4.984, 2.878, 3.657], [-5.747, -1.571, 4.496], [-3.224, 0.128, 4.486], [-5.973, 1.444, 4.476], [-0.771, 7.051, 4.526], [-5.739, 4.445, 4.51], [-0.971, 1.448, 4.522], [-3.244, 2.749, 4.522], [-0.776, 4.442, 4.536], [-3.46, 5.754, 4.505], [-4.972, 0.009, 5.255], [-7.479, -4.324, 5.294], [-2.509, 4.316, 5.334], [-2.459, 1.434, 5.92], [-4.988, -2.882, 5.887], [-0.022, 5.764, 5.904], [-6.508, 0.024, 6.695], [-4.212, 1.278, 6.669], [-6.692, 3.002, 6.731], [-4.222, -1.351, 6.703], [-6.73, -3.018, 6.777], [-3.997, 4.334, 6.753], [-1.482, -0.012, 6.762], [-1.711, 2.99, 6.838], [-1.74, 5.624, 6.895], [-7.432, -1.395, 7.517], [-2.506, -1.418, 7.58], [-4.933, 2.836, 7.485], [-7.43, 4.285, 8.107], [-4.966, -0.035, 8.074], [-2.544, 4.286, 8.244], [-5.742, 1.517, 8.866], [-6.042, -1.411, 8.851], [-3.307, -0.269, 8.864], [-5.793, 4.132, 9.077], [-3.511, 2.827, 8.922], [-0.932, 7.224, 9.08], [-0.811, 4.193, 9.187], [-3.415, 5.685, 9.321], [-0.829, 1.301, 9.318], [-5.329, -2.834, 9.799], [-7.382, 1.471, 9.853], [-1.983, 0.001, 10.104], [-0.603, 2.777, 10.539], [-4.808, 2.71, 10.204], [-2.94, 5.824, 11.147], [-6.13, 1.789, 12.046], [-6.12, -2.467, 12.105], [-2.351, 3.683, 12.238], [-2.441, -0.67, 12.35], [-4.914, -0.332, 12.304], [-0.987, 5.918, 13.025], [-1.156, 1.512, 12.934], [-4.92, 3.888, 12.838], [-7.325, 3.835, 13.797], [-3.658, 1.622, 13.812], [-7.313, -0.516, 13.832], [-3.594, 5.825, 13.887], [-6.073, -2.654, 14.748], [-2.556, -0.544, 14.855], [-6.07, 1.613, 14.736], [-2.374, 3.732, 14.815], [-7.36, -0.535, 16.285], [-3.648, 1.638, 16.308], [-7.411, 3.813, 16.259], [-3.659, 5.895, 16.35], [-6.145, -2.692, 17.281], [-2.418, -0.528, 17.328], [-6.137, 1.644, 17.24], [-2.377, 3.754, 17.321], [-1.16, 1.618, 18.256], [-4.874, -0.533, 18.162], [-1.168, 5.942, 18.148], [-4.893, 3.78, 18.125], [-7.359, -0.51, 18.943], [-3.652, 1.651, 19.042], [-7.389, 3.775, 18.956], [-3.645, 5.906, 19.035], [-6.096, -2.679, 19.948], [-2.42, -0.593, 20.014], [-6.139, 1.608, 19.897], [-2.423, 3.816, 20.043]]}, "structure_relaxed_in_r2scan": {"lattice_angstrom": [[0.0, 8.633, 0.0], [-7.476, -4.317, 0.0], [1.466, -0.03, 36.749]], "species": ["Ga", "Ga", "Ga", "Ga", "Pt", "Pt", "Pt", "Pt", "Ga", "Ga", "Ga", "Ga", "Ga", "Ga", "Ga", "O", "O", "O", "O", "O", "O", "O", "O", "O", "Ga", "Ga", "Ga", "Ga", "Ga", "Ga", "O", "O", "O", "O", "O", "O", "O", "O", "O", "Ga", "Ga", "Ga", "Ga", "Ga", "Ga", "O", "O", "O", "O", "O", "O", "O", "O", "O", "Ga", "Ga", "Ga", "Ga", "Ga", "Ga", "O", "O", "O", "O", "O", "O", "O", "O", "O", "Ga", "Ga", "Ga", "Ga", "Ga", "Ga", "O", "O", "O", "O", "O", "O", "O", "O", "O", "Ga", "Ga", "Ga", "Ga", "Ga", "Ga", "O", "O", "O", "O", "O", "O", "O", "O", "O", "Ga", "Ga", "Ga", "Ga", "Ga", "Ga", "O", "O", "O", "O", "O", "O", "O", "O", "O", "Ga", "Ga", "Ga", "Ga", "Ga", "Ga", "O", "O", "O", "O", "O", "O", "O", "O", "O", "Ga", "Ga", "Ga", "Ga", "Ga", "Ga", "O", "O", "O", "O", "O", "O", "O", "O", "O", "Ga", "Ga", "Ga", "Ga", "Ga", "Ga", "O", "O", "O", "O", "O", "O", "O", "O", "O", "Ga", "Ga", "Ga", "Ga", "Ga", "Ga", "Pt", "Pt", "Pt", "Pt", "Ga", "Ga", "Ga", "Ga", "Pt", "Pt", "Pt", "Pt", "Ga", "Ga", "Ga", "Ga", "Ga", "Ga", "Ga", "Ga", "Pt", "Pt", "Pt", "Pt", "Ga", "Ga", "Ga", "Ga", "Pt", "Pt", "Pt", "Pt", "Ga", "Ga", "Ga", "Ga"], "cartesian_positions_angstrom": [[-1.366, 3.676, -15.298], [-1.323, -0.625, -15.26], [-5.286, 1.73, -15.178], [-5.301, -2.874, -15.09], [-0.28, 5.842, -14.448], [-4.297, -0.51, -14.302], [-0.291, 1.465, -14.333], [-3.688, 3.775, -14.214], [-2.735, 1.429, -13.913], [-2.779, 6.164, -13.909], [-6.763, -0.636, -13.475], [-5.069, 2.987, -12.388], [-0.238, 0.298, -12.094], [-4.753, -0.113, -11.887], [-2.586, 4.249, -11.872], [-6.78, 2.926, -11.676], [-6.668, -0.062, -11.446], [-1.723, 5.787, -11.289], [-1.855, -0.035, -11.239], [-4.282, 1.594, -11.229], [-1.632, 2.85, -11.156], [-4.063, -1.587, -11.102], [-6.724, -2.804, -11.081], [-4.336, 4.124, -10.981], [-7.47, 1.47, -10.534], [-2.508, 1.429, -10.284], [-5.067, -2.884, -10.237], [-2.491, 7.161, -10.012], [-0.045, 2.871, -9.972], [-4.918, 2.91, -9.534], [-0.75, 7.068, -9.083], [-5.967, 1.447, -9.066], [-0.715, 4.448, -9.028], [-3.272, 0.117, -8.979], [-5.816, -1.556, -8.932], [-1.0, 1.464, -8.916], [-3.467, 5.748, -8.925], [-3.219, 2.752, -8.861], [-5.776, 4.423, -8.851], [-0.068, -0.004, -8.156], [-4.984, -0.037, -8.158], [-2.431, 4.363, -8.138], [-7.47, 1.437, -7.621], [-2.483, 1.447, -7.503], [-4.984, 5.75, -7.482], [-6.737, 2.987, -6.741], [-6.485, 0.022, -6.741], [-1.709, 5.629, -6.741], [-4.24, 1.315, -6.73], [-1.519, -0.013, -6.721], [-1.726, 3.026, -6.695], [-4.23, -1.308, -6.701], [-4.003, 4.312, -6.681], [-6.727, -3.008, -6.683], [0.015, 2.897, -5.908], [-2.486, -1.456, -5.901], [-5.006, 2.876, -5.892], [-4.978, 0.007, -5.31], [-7.48, -4.306, -5.305], [-2.494, 4.301, -5.298], [-3.244, -0.128, -4.482], [-0.761, 1.571, -4.47], [-3.476, 2.871, -4.469], [-5.748, 4.184, -4.472], [-3.243, 5.881, -4.479], [-5.96, -1.43, -4.477], [-0.751, 4.192, -4.478], [-5.742, 1.568, -4.479], [-0.979, 7.196, -4.481], [-2.492, 1.439, -3.657], [-4.984, -2.878, -3.657], [0.0, 5.755, -3.657], [0.0, 2.878, -3.064], [-2.492, -1.439, -3.064], [-4.984, 2.878, -3.064], [-6.72, 0.128, -2.24], [-1.736, 2.75, -2.24], [-6.498, -2.878, -2.24], [-1.736, 0.128, -2.24], [-4.228, -1.567, -2.24], [-1.513, 5.755, -2.24], [-4.228, 4.445, -2.24], [-6.72, 2.75, -2.24], [-4.005, 1.439, -2.24], [-4.984, 0.0, -1.417], [-7.476, -4.316, -1.417], [-2.492, 4.316, -1.417], [-2.492, 1.439, -0.823], [-4.984, 5.755, -0.823], [-7.476, 1.439, -0.823], [-0.757, 1.311, 0.0], [-5.741, -1.311, 0.0], [-0.979, 4.316, 0.0], [-3.249, 5.627, 0.0], [-0.757, 7.322, 0.0], [-3.471, 0.0, 0.0], [-5.741, 1.311, 0.0], [-3.249, 3.006, 0.0], [-5.963, 4.316, 0.0], [0.0, 2.878, 0.823], [-2.492, -1.439, 0.823], [-4.984, 2.878, 0.823], [-4.984, 0.0, 1.417], [-7.476, -4.316, 1.417], [-2.492, 4.316, 1.417], [-4.228, 1.567, 2.24], [-6.72, -0.128, 2.24], [-4.005, -1.439, 2.24], [-6.72, -2.75, 2.24], [-1.736, -0.128, 2.24], [-6.498, 2.878, 2.24], [-1.736, 5.884, 2.24], [-4.228, 4.188, 2.24], [-1.513, 2.878, 2.24], [-2.492, 1.439, 3.064], [-4.984, -2.878, 3.064], [0.0, 5.755, 3.064], [0.0, 2.878, 3.657], [-2.492, -1.439, 3.657], [-4.984, 2.878, 3.657], [-5.743, -1.569, 4.476], [-3.23, 0.13, 4.465], [-5.974, 1.442, 4.454], [-0.766, 7.052, 4.502], [-5.742, 4.45, 4.486], [-0.975, 1.445, 4.498], [-3.241, 2.751, 4.5], [-0.777, 4.445, 4.512], [-3.461, 5.751, 4.484], [-4.973, 0.012, 5.259], [-7.479, -4.322, 5.29], [-2.509, 4.314, 5.335], [-2.46, 1.431, 5.928], [-4.987, -2.877, 5.89], [-0.021, 5.764, 5.902], [-6.507, 0.02, 6.666], [-4.218, 1.294, 6.645], [-6.694, 3.008, 6.702], [-4.21, -1.34, 6.678], [-6.737, -3.007, 6.744], [-3.998, 4.332, 6.723], [-1.484, -0.021, 6.733], [-1.709, 2.992, 6.811], [-1.74, 5.622, 6.854], [-7.431, -1.383, 7.529], [-2.505, -1.434, 7.599], [-4.94, 2.848, 7.503], [-7.429, 4.296, 8.085], [-4.955, -0.018, 8.068], [-2.535, 4.282, 8.24], [-5.734, 1.527, 8.843], [-6.007, -1.413, 8.811], [-3.29, -0.232, 8.838], [-5.785, 4.139, 9.027], [-3.514, 2.837, 8.901], [-0.928, 7.231, 9.047], [-0.786, 4.184, 9.129], [-3.384, 5.721, 9.252], [-0.82, 1.321, 9.269], [-5.318, -2.833, 9.773], [-7.366, 1.48, 9.845], [-1.968, 0.007, 10.094], [-0.626, 2.777, 10.534], [-4.774, 2.705, 10.239], [-2.98, 5.817, 11.14], [-6.151, 1.763, 12.032], [-6.092, -2.498, 12.086], [-2.365, 3.672, 12.191], [-2.422, -0.68, 12.33], [-4.91, -0.351, 12.342], [-1.01, 5.886, 13.016], [-1.152, 1.507, 12.914], [-4.911, 3.862, 12.83], [-7.318, 3.825, 13.809], [-3.647, 1.621, 13.834], [-7.301, -0.536, 13.836], [-3.568, 5.821, 13.898], [-6.048, -2.67, 14.745], [-2.547, -0.548, 14.848], [-6.064, 1.604, 14.702], [-2.346, 3.72, 14.791], [-7.356, -0.571, 16.284], [-3.666, 1.614, 16.31], [-7.41, 3.765, 16.262], [-3.664, 5.858, 16.354], [-6.167, -2.729, 17.264], [-2.428, -0.55, 17.319], [-6.145, 1.612, 17.192], [-2.376, 3.714, 17.294], [-1.17, 1.578, 18.192], [-4.887, -0.566, 18.122], [-1.186, 5.895, 18.138], [-4.916, 3.743, 18.111], [-7.361, -0.556, 18.943], [-3.667, 1.632, 19.027], [-7.419, 3.717, 18.959], [-3.669, 5.858, 19.014], [-6.12, -2.751, 19.925], [-2.454, -0.635, 19.997], [-6.154, 1.553, 19.845], [-2.46, 3.766, 20.024]]}}, {"contact_face": "(10-10)", "contact_strains_percent": [1.6, -4.9], "area_angstrom2": 43.0, "formula": "Ga56O54Pt12", "electron_barrier_eV": 0.97, "hole_barrier_eV": 3.66, "interface_energy_J_per_m2": 1.0, "rough_electron_barriers_at_the_semiconductors_upper_and_lower_faces_from_the_field_in_its_middle_eV": [0.59, 1.35], "k_mesh": [6, 4, 1], "largest_force_eV_per_angstrom": 0.085, "relaxation_settled": true, "thickest_mixed_layer_angstrom": 0.0, "contact_atoms": 32, "contact_atoms_over_3.6_angstrom_from_the_semiconductors": 20, "structure_from_the_learned_potential": {"lattice_angstrom": [[4.984, 0.0, 0.0], [0.0, 8.633, 0.0], [-0.407, -3.911, 33.302]], "species": ["Ga", "Ga", "Pt", "Pt", "Ga", "Ga", "Pt", "Pt", "Ga", "Ga", "Ga", "Ga", "O", "O", "O", "O", "O", "O", "Ga", "Ga", "Ga", "Ga", "O", "O", "O", "O", "O", "O", "Ga", "Ga", "Ga", "Ga", "O", "O", "O", "O", "O", "O", "Ga", "Ga", "Ga", "Ga", "O", "O", "O", "O", "O", "O", "Ga", "Ga", "Ga", "Ga", "O", "O", "O", "O", "O", "O", "Ga", "Ga", "Ga", "Ga", "O", "O", "O", "O", "O", "O", "Ga", "Ga", "Ga", "Ga", "O", "O", "O", "O", "O", "O", "Ga", "Ga", "Ga", "Ga", "O", "O", "O", "O", "O", "O", "Ga", "Ga", "Ga", "Ga", "O", "O", "O", "O", "O", "O", "Ga", "Ga", "Ga", "Ga", "Pt", "Pt", "Ga", "Ga", "Pt", "Ga", "Pt", "Ga", "Ga", "Ga", "Pt", "Pt", "Ga", "Ga", "Pt", "Pt", "Ga", "Ga", "Ga", "Ga"], "cartesian_positions_angstrom": [[4.779, 0.992, -13.546], [4.842, 4.968, -13.536], [2.378, 5.033, -13.603], [2.34, 0.764, -13.4], [3.575, 7.218, -12.441], [3.188, 3.022, -12.194], [1.067, 7.121, -12.032], [0.678, 2.998, -11.889], [1.224, 0.718, -10.972], [0.429, 5.233, -10.575], [2.503, 7.14, -9.769], [0.013, 2.764, -9.502], [1.612, 0.109, -9.152], [4.214, 4.439, -9.093], [1.557, 5.652, -9.046], [4.019, 1.329, -8.978], [4.177, 7.06, -8.981], [1.739, 2.785, -8.839], [4.933, 8.577, -8.089], [2.502, 4.296, -8.056], [2.494, 1.441, -7.675], [4.952, 5.754, -7.617], [0.767, 7.293, -6.799], [3.242, 5.618, -6.758], [3.284, 2.997, -6.744], [3.42, -0.005, -6.758], [0.77, 1.274, -6.738], [0.946, 4.344, -6.73], [0.019, 2.865, -5.9], [2.482, 7.195, -5.899], [4.984, 0.011, -5.294], [2.503, 4.313, -5.276], [1.734, 8.497, -4.493], [4.226, 1.57, -4.492], [1.516, 2.873, -4.502], [4.234, 4.188, -4.484], [1.74, 5.888, -4.499], [4.014, 7.191, -4.515], [2.492, 1.439, -3.657], [0.0, 5.755, -3.657], [0.0, 2.878, -3.064], [2.492, 7.194, -3.064], [0.757, 4.445, -2.24], [3.249, 2.75, -2.24], [0.979, 1.439, -2.24], [3.249, 0.128, -2.24], [0.757, 7.066, -2.24], [3.471, 5.755, -2.24], [2.492, 4.316, -1.417], [0.0, 0.0, -1.417], [2.492, 1.439, -0.823], [0.0, 5.755, -0.823], [4.228, 1.311, 0.0], [1.736, 3.006, 0.0], [4.005, 4.316, 0.0], [1.736, 5.627, 0.0], [4.228, 7.322, 0.0], [1.513, 8.633, 0.0], [0.0, 2.878, 0.823], [2.492, 7.194, 0.823], [2.492, 4.316, 1.417], [4.984, 8.633, 1.417], [3.249, 5.884, 2.24], [0.757, 4.188, 2.24], [3.471, 2.878, 2.24], [0.757, 1.567, 2.24], [3.249, 8.505, 2.24], [0.979, 7.194, 2.24], [0.0, 5.755, 3.064], [2.492, 1.439, 3.064], [0.0, 2.878, 3.657], [2.492, 7.194, 3.657], [1.738, 2.741, 4.506], [4.231, 4.436, 4.501], [1.518, 5.755, 4.513], [4.227, 7.067, 4.487], [1.744, 0.125, 4.53], [4.008, 1.449, 4.526], [2.495, 4.301, 5.294], [4.979, 8.637, 5.291], [0.018, 5.716, 5.875], [2.491, 1.476, 5.926], [3.282, 5.674, 6.697], [0.684, 7.336, 6.734], [1.01, 4.306, 6.769], [3.472, 8.632, 6.771], [3.292, 3.015, 6.788], [0.799, 1.35, 6.835], [2.425, 7.207, 7.399], [0.028, 2.905, 7.757], [2.594, 4.383, 8.078], [4.979, 8.627, 8.156], [1.812, 5.973, 8.826], [1.799, 8.492, 8.944], [4.256, 4.284, 8.983], [4.318, 1.524, 9.011], [1.675, 3.036, 9.151], [4.168, 7.271, 9.344], [2.605, 1.434, 9.646], [0.158, 5.698, 9.784], [2.497, 7.268, 10.315], [1.456, 3.392, 11.075], [1.616, 5.656, 11.946], [2.037, 1.133, 12.021], [4.516, 1.028, 12.156], [4.093, 5.486, 12.526], [0.377, 3.396, 13.471], [2.853, 7.735, 13.486], [0.336, 7.663, 13.588], [2.949, 2.994, 13.656], [1.234, 5.484, 14.693], [0.95, 1.187, 14.737], [1.946, 3.341, 16.008], [1.943, 7.584, 16.041], [4.385, 3.355, 16.11], [4.375, 7.615, 16.044], [0.372, 5.457, 17.358], [0.376, 1.171, 17.241], [2.92, 5.459, 17.26], [2.924, 1.148, 17.225], [1.351, 7.61, 18.545], [1.131, 3.319, 18.612]]}, "structure_relaxed_in_r2scan": {"lattice_angstrom": [[4.984, 0.0, 0.0], [0.0, 8.633, 0.0], [-0.356, -3.906, 33.309]], "species": ["Ga", "Ga", "Pt", "Pt", "Ga", "Ga", "Pt", "Pt", "Ga", "Ga", "Ga", "Ga", "O", "O", "O", "O", "O", "O", "Ga", "Ga", "Ga", "Ga", "O", "O", "O", "O", "O", "O", "Ga", "Ga", "Ga", "Ga", "O", "O", "O", "O", "O", "O", "Ga", "Ga", "Ga", "Ga", "O", "O", "O", "O", "O", "O", "Ga", "Ga", "Ga", "Ga", "O", "O", "O", "O", "O", "O", "Ga", "Ga", "Ga", "Ga", "O", "O", "O", "O", "O", "O", "Ga", "Ga", "Ga", "Ga", "O", "O", "O", "O", "O", "O", "Ga", "Ga", "Ga", "Ga", "O", "O", "O", "O", "O", "O", "Ga", "Ga", "Ga", "Ga", "O", "O", "O", "O", "O", "O", "Ga", "Ga", "Ga", "Ga", "Pt", "Pt", "Ga", "Ga", "Pt", "Ga", "Pt", "Ga", "Ga", "Ga", "Pt", "Pt", "Ga", "Ga", "Pt", "Pt", "Ga", "Ga", "Ga", "Ga"], "cartesian_positions_angstrom": [[4.767, 0.987, -13.54], [4.827, 4.926, -13.561], [2.372, 5.05, -13.588], [2.336, 0.74, -13.434], [3.587, 7.207, -12.43], [3.218, 3.006, -12.213], [1.083, 7.14, -11.997], [0.713, 3.005, -11.91], [1.278, 0.741, -10.988], [0.51, 5.212, -10.614], [2.493, 7.148, -9.748], [0.027, 2.775, -9.529], [1.616, 0.123, -9.114], [4.207, 4.427, -9.051], [1.554, 5.65, -9.012], [4.029, 1.354, -8.945], [4.148, 7.077, -8.919], [1.719, 2.789, -8.782], [4.934, 8.586, -8.077], [2.512, 4.292, -8.042], [2.495, 1.442, -7.669], [4.949, 5.748, -7.628], [0.761, 7.29, -6.772], [3.243, 5.618, -6.724], [3.282, 2.994, -6.7], [3.42, 0.006, -6.719], [0.772, 1.272, -6.7], [0.949, 4.358, -6.688], [0.025, 2.868, -5.902], [2.48, 7.194, -5.899], [4.983, 0.012, -5.295], [2.503, 4.313, -5.278], [1.73, 8.495, -4.469], [4.229, 1.567, -4.467], [1.516, 2.878, -4.474], [4.228, 4.189, -4.458], [1.742, 5.887, -4.475], [4.014, 7.196, -4.491], [2.492, 1.439, -3.657], [0.0, 5.755, -3.657], [0.0, 2.878, -3.064], [2.492, 7.194, -3.064], [0.757, 4.445, -2.24], [3.249, 2.75, -2.24], [0.979, 1.439, -2.24], [3.249, 0.128, -2.24], [0.757, 7.066, -2.24], [3.471, 5.755, -2.24], [2.492, 4.316, -1.417], [0.0, 0.0, -1.417], [2.492, 1.439, -0.823], [0.0, 5.755, -0.823], [4.228, 1.311, 0.0], [1.736, 3.006, 0.0], [4.005, 4.316, 0.0], [1.736, 5.627, 0.0], [4.228, 7.322, 0.0], [1.513, 8.633, 0.0], [0.0, 2.878, 0.823], [2.492, 7.194, 0.823], [2.492, 4.316, 1.417], [4.984, 8.633, 1.417], [3.249, 5.884, 2.24], [0.757, 4.188, 2.24], [3.471, 2.878, 2.24], [0.757, 1.567, 2.24], [3.249, 8.505, 2.24], [0.979, 7.194, 2.24], [0.0, 5.755, 3.064], [2.492, 1.439, 3.064], [0.0, 2.878, 3.657], [2.492, 7.194, 3.657], [1.741, 2.744, 4.48], [4.227, 4.439, 4.476], [1.516, 5.751, 4.489], [4.23, 7.071, 4.462], [1.737, 0.127, 4.5], [4.007, 1.447, 4.501], [2.494, 4.301, 5.298], [4.978, 8.639, 5.292], [0.015, 5.718, 5.877], [2.489, 1.473, 5.925], [3.272, 5.674, 6.67], [0.69, 7.338, 6.699], [0.998, 4.298, 6.729], [3.464, 8.622, 6.73], [3.284, 3.019, 6.753], [0.787, 1.347, 6.792], [2.424, 7.203, 7.418], [0.02, 2.905, 7.751], [2.579, 4.379, 8.077], [4.967, 8.625, 8.14], [1.787, 5.954, 8.787], [1.773, 8.489, 8.906], [4.247, 4.289, 8.95], [4.268, 1.521, 8.949], [1.652, 3.015, 9.107], [4.126, 7.254, 9.266], [2.577, 1.426, 9.652], [0.153, 5.701, 9.778], [2.475, 7.292, 10.329], [1.42, 3.362, 11.1], [1.627, 5.646, 11.913], [2.038, 1.107, 12.023], [4.513, 1.019, 12.191], [4.106, 5.488, 12.484], [0.388, 3.425, 13.489], [2.872, 7.735, 13.507], [0.352, 7.639, 13.583], [2.963, 3.015, 13.633], [1.193, 5.491, 14.721], [1.01, 1.181, 14.724], [1.97, 3.338, 15.995], [1.971, 7.59, 16.055], [4.408, 3.342, 16.126], [4.406, 7.622, 16.057], [0.391, 5.448, 17.371], [0.39, 1.171, 17.242], [2.942, 5.46, 17.237], [2.938, 1.156, 17.232], [1.389, 7.616, 18.567], [1.175, 3.314, 18.624]]}}], "notes_on_the_results": {"notes": ["the search could add or remove atoms at the chemical potentials given, as if from a reservoir, and the interface energy includes what that gained; had the two crystals been their only source, with pure elements left over, the same cells would give 1.27 J/m², or less if those elements reacted in turn"]}, "run_times": ["structure search with the learned potential PET-MAD, 2 runs (122 to 201 atoms): 763 to 1,019 s each on 16 vCPUs (AMD EPYC).", "r²SCAN relaxation in our DFT code, 2 runs (122 to 201 atoms): 283 to 352 s each on 16 vCPUs (AMD EPYC, Intel Xeon).", "r²SCAN single point in our DFT code (201 atoms): 1,771 s on 16 vCPUs (Intel Xeon).", "r²SCAN single point in our DFT code (122 atoms): 135 s on 16 vCPUs (AMD EPYC)."]}